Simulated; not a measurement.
{"material": "LaPd₃ on InP(001)", "family": "metallic compounds on III–V and II–VI semiconductors", "design": {"semiconductor": "InP", "face": "(001)", "contact": "LaPd3"}, "name": "LaPd₃ on InP(001)", "semiconductor": "InP", "semiconductor_face": "(001)", "contact": "LaPd3", "contact_structure": "relaxed from COD 1523422", "contact_space_group": "Pm-3m", "spin": "none, so any magnetic order is left out", "terminating_element": null, "segregated_element": null, "method": "Periodic cells of alternating semiconductor and contact, each with two interfaces and its own orientation of the contact, which takes the strain. The learned potential PET-MAD chose each cell's endings and arrangement. Our DFT code then relaxed all but the semiconductor's middle in r²SCAN (PAW, 480 eV). A barrier joins r²SCAN's Fermi level to the bulk's HSE06 band edges through the electrostatic potential in that middle, with spin–orbit coupling in the valence edge. It and the interface energy are means of the cell's two interfaces. The interface energy is against the bulk semiconductor and the strained contact, whose strain energy is the learned potential's, at the chemical potentials given, which are in the middle of any range that is left free, and against the pure element for any added atoms. That with no reservoir has each cell at the potentials that favour it least, of those that the two crystals allow. A relaxation has settled once its forces are under 0.12 eV/Å and the next step promises under 0.03 eV, or once they are under 0.35 eV/Å and two steps have gained under 0.03 eV.", "check_against_measurements": {"summary": "This method failed its comparison with measurements on such contacts. Against 47 published barriers of cleanly laid contacts on III–V crystals, nearly all pure metals and two on an antimony-covered face, it was 0.30 eV off (root mean square), and 0.19 eV too low on average. The difference between two contacts on one crystal was 0.22 eV off, which is worse than the 0.17 eV of predicting none, though the difference between two semiconductors under one metal did beat that. These compounds, the ordered alloys and interface energies are unchecked. So these values are this method's, and aren't known to be a real contact's.", "properties": {}}, "notes": ["every interface is clean and at 0 K; the search lets the outer 3 to 4 Å of each crystal mix, which for a reactive metal can take up most or all of the contact, as that may be only 11 Å thick", "the search is short and can miss the lowest arrangement, and the barriers have no image lowering or band bending", "the k-mesh is shifted to leave out the zone's centre, so states at a band's very edge aren't sampled; a negative barrier means that the Fermi level lies in the band, and its size is rough", "VASP supplied the band edges' small steps from the k-mesh to the true extrema, and the spin–orbit shift"], "caution": "Some of these results are doubtful; see the notes after them.", "electron_barrier_eV": 0.24, "hole_barrier_eV": 1.1, "hse06_band_gap_eV": 1.34, "interface_energy_J_per_m2": -0.63, "interface_energy_with_no_reservoir_J_per_m2": 0.18, "values_are": "means over the cells", "cells_without_a_result": 0, "barrier_standard_error_eV": 0.14, "barrier_standard_error_is": "from the 0.14 eV by which such a contact's cells usually scatter", "chemical_potentials_against_the_elements_eV": {"In": -0.38, "P": -0.38, "La": -1.66, "Pd": -0.55}, "cells": [{"contact_face": "(100)", "contact_strains_percent": [-0.6, -0.6], "area_angstrom2": 69.7, "formula": "In31La17P38Pd43", "electron_barrier_eV": 0.24, "hole_barrier_eV": 1.1, "interface_energy_J_per_m2": -0.63, "rough_electron_barriers_at_the_semiconductors_upper_and_lower_faces_from_the_field_in_its_middle_eV": [0.36, 0.12], "k_mesh": [4, 4, 1], "largest_force_eV_per_angstrom": 0.087, "relaxation_settled": true, "thickest_mixed_layer_angstrom": 2.5, "contact_atoms": 60, "contact_atoms_over_3.6_angstrom_from_the_semiconductors": 30, "structure_from_the_learned_potential": {"lattice_angstrom": [[8.349, 0.0, 0.0], [0.0, 8.349, 0.0], [1.898, 4.073, 41.229]], "species": ["Pd", "Pd", "Pd", "Pd", "Pd", "Pd", "Pd", "Pd", "P", "P", "Pd", "Pd", "La", "La", "La", "La", "P", "P", "P", "P", "In", "In", "In", "In", "P", "P", "P", "P", "In", "In", "In", "In", "P", "P", "P", "P", "In", "In", "In", "In", "P", "P", "P", "P", "In", "In", "In", "In", "P", "P", "P", "P", "In", "In", "In", "In", "P", "P", "P", "P", "In", "In", "In", "In", "P", "P", "P", "P", "In", "In", "In", "In", "P", "P", "P", "P", "In", "In", "La", "In", "Pd", "Pd", "Pd", "Pd", "Pd", "P", "P", "P", "P", "La", "La", "La", "La", "Pd", "Pd", "Pd", "Pd", "Pd", "Pd", "Pd", "Pd", "Pd", "Pd", "Pd", "Pd", "La", "Pd", "La", "Pd", "La", "Pd", "La", "Pd", "Pd", "Pd", "Pd", "Pd", "Pd", "Pd", "Pd", "Pd", "La", "Pd", "La", "Pd", "La", "Pd", "La", "Pd"], "cartesian_positions_angstrom": [[8.348, 4.201, -15.995], [4.17, 0.067, -15.997], [4.173, 4.002, -15.998], [1.969, 6.214, -15.985], [6.381, 6.215, -15.986], [2.165, 2.04, -15.987], [8.35, 8.218, -16.0], [6.181, 2.039, -15.986], [4.176, 6.209, -15.367], [8.348, 2.034, -15.181], [8.346, 6.208, -14.138], [4.169, 2.033, -14.137], [6.25, 4.154, -13.4], [2.072, 8.335, -13.396], [6.276, 8.337, -13.389], [2.093, 4.154, -13.391], [4.172, 6.263, -12.096], [8.348, 2.093, -12.068], [8.35, 6.304, -11.837], [4.176, 2.129, -11.833], [6.173, 6.253, -10.349], [2.176, 6.256, -10.344], [2.003, 2.08, -10.334], [6.347, 2.083, -10.329], [6.26, 8.337, -8.875], [2.09, 4.172, -8.874], [2.092, 8.34, -8.872], [6.262, 4.176, -8.871], [4.174, 4.16, -7.382], [4.176, 8.363, -7.381], [0.001, 4.189, -7.383], [-0.0, 8.334, -7.386], [4.176, 6.26, -5.923], [4.176, 2.086, -5.902], [0.001, 6.261, -5.904], [0.001, 2.085, -5.925], [6.262, 2.087, -4.428], [6.262, 6.262, -4.428], [2.087, 2.087, -4.428], [2.087, 6.262, -4.428], [6.262, 4.174, -2.952], [6.262, 0.0, -2.952], [2.087, 4.174, -2.952], [2.087, 0.0, -2.952], [0.0, 8.349, -1.476], [0.0, 4.174, -1.476], [4.174, 8.349, -1.476], [4.174, 4.174, -1.476], [0.0, 2.087, 0.0], [0.0, 6.262, 0.0], [4.174, 2.087, 0.0], [4.174, 6.262, 0.0], [2.087, 6.262, 1.476], [2.087, 2.087, 1.476], [6.262, 6.262, 1.476], [6.262, 2.087, 1.476], [2.087, 0.0, 2.952], [2.087, 4.174, 2.952], [6.262, 0.0, 2.952], [6.262, 4.174, 2.952], [4.174, 4.174, 4.428], [4.174, 8.349, 4.428], [0.0, 4.174, 4.428], [0.0, 0.0, 4.428], [4.196, 6.265, 5.901], [4.189, 2.078, 5.887], [-0.002, 6.265, 5.897], [-0.032, 2.086, 5.95], [6.209, 2.023, 7.462], [6.299, 6.244, 7.393], [2.112, 2.123, 7.36], [2.07, 6.347, 7.343], [2.21, 4.226, 8.854], [5.939, 4.159, 8.903], [6.25, 8.27, 8.961], [2.363, 0.085, 8.935], [8.254, 4.138, 9.964], [0.224, 8.221, 10.259], [4.025, 6.254, 10.303], [4.018, 1.735, 10.865], [2.213, 3.762, 11.313], [5.937, 3.894, 11.393], [6.073, 8.32, 11.438], [8.177, 2.065, 11.822], [8.135, 6.11, 11.881], [2.06, 5.977, 12.516], [5.875, 6.094, 12.602], [1.973, 1.822, 12.694], [6.051, 1.957, 12.807], [3.984, 8.161, 14.126], [3.974, 4.02, 14.135], [8.128, 8.202, 14.253], [8.18, 4.025, 14.274], [1.887, 6.122, 14.887], [6.07, 6.096, 14.946], [1.904, 1.922, 15.006], [6.051, 1.932, 15.09], [8.173, 6.108, 16.711], [1.901, 4.048, 16.715], [8.183, 1.933, 16.758], [1.894, 8.16, 16.725], [3.969, 6.105, 16.708], [6.073, 4.06, 16.758], [3.954, 1.926, 16.775], [6.066, 8.145, 16.751], [8.158, 4.023, 18.807], [1.892, 6.103, 18.862], [8.158, 8.191, 18.806], [1.891, 1.933, 18.887], [3.981, 4.024, 18.802], [6.069, 6.106, 18.896], [3.978, 8.187, 18.802], [6.07, 1.93, 18.846], [8.169, 6.108, 20.952], [1.897, 4.026, 20.95], [8.142, 1.933, 20.958], [1.896, 8.188, 20.95], [3.977, 6.108, 20.952], [6.072, 4.001, 20.956], [4.003, 1.933, 20.954], [6.072, 8.212, 20.956], [8.163, 4.027, 23.022], [1.897, 6.108, 23.1], [8.162, 8.19, 23.024], [1.896, 1.932, 23.04], [3.978, 4.025, 23.021], [6.07, 6.107, 23.037], [3.979, 8.192, 23.022], [6.071, 1.934, 23.159]]}, "structure_relaxed_in_r2scan": {"lattice_angstrom": [[8.349, 0.0, 0.0], [0.0, 8.349, 0.0], [1.892, 4.059, 41.2]], "species": ["Pd", "Pd", "Pd", "Pd", "Pd", "Pd", "Pd", "Pd", "P", "P", "Pd", "Pd", "La", "La", "La", "La", "P", "P", "P", "P", "In", "In", "In", "In", "P", "P", "P", "P", "In", "In", "In", "In", "P", "P", "P", "P", "In", "In", "In", "In", "P", "P", "P", "P", "In", "In", "In", "In", "P", "P", "P", "P", "In", "In", "In", "In", "P", "P", "P", "P", "In", "In", "In", "In", "P", "P", "P", "P", "In", "In", "In", "In", "P", "P", "P", "P", "In", "In", "La", "In", "Pd", "Pd", "Pd", "Pd", "Pd", "P", "P", "P", "P", "La", "La", "La", "La", "Pd", "Pd", "Pd", "Pd", "Pd", "Pd", "Pd", "Pd", "Pd", "Pd", "Pd", "Pd", "La", "Pd", "La", "Pd", "La", "Pd", "La", "Pd", "Pd", "Pd", "Pd", "Pd", "Pd", "Pd", "Pd", "Pd", "La", "Pd", "La", "Pd", "La", "Pd", "La", "Pd"], "cartesian_positions_angstrom": [[8.35, 4.211, -15.985], [4.174, 0.078, -15.989], [4.174, 4.008, -15.986], [1.966, 6.222, -15.976], [6.386, 6.222, -15.975], [2.167, 2.049, -15.973], [8.349, 8.225, -15.984], [6.182, 2.048, -15.971], [4.176, 6.217, -15.396], [8.35, 2.042, -15.187], [8.35, 6.213, -14.12], [4.174, 2.038, -14.122], [6.253, 4.151, -13.474], [2.079, 8.327, -13.47], [6.269, 8.326, -13.469], [2.094, 4.15, -13.47], [4.174, 6.261, -12.085], [8.348, 2.088, -12.066], [8.349, 6.307, -11.815], [4.175, 2.131, -11.814], [6.182, 6.255, -10.358], [2.167, 6.256, -10.357], [2.013, 2.081, -10.346], [6.336, 2.082, -10.345], [6.258, 8.34, -8.87], [2.088, 4.173, -8.869], [2.09, 8.341, -8.87], [6.26, 4.174, -8.869], [4.174, 4.161, -7.388], [4.175, 8.361, -7.387], [-0.0, 4.19, -7.391], [-0.001, 8.332, -7.393], [4.174, 6.261, -5.916], [4.174, 2.087, -5.901], [-0.0, 6.262, -5.901], [-0.0, 2.086, -5.921], [6.262, 2.087, -4.428], [6.262, 6.262, -4.428], [2.087, 2.087, -4.428], [2.087, 6.262, -4.428], [6.262, 4.174, -2.952], [6.262, 0.0, -2.952], [2.087, 4.174, -2.952], [2.087, 0.0, -2.952], [0.0, 8.349, -1.476], [0.0, 4.174, -1.476], [4.174, 8.349, -1.476], [4.174, 4.174, -1.476], [0.0, 2.087, 0.0], [0.0, 6.262, 0.0], [4.174, 2.087, 0.0], [4.174, 6.262, 0.0], [2.087, 6.262, 1.476], [2.087, 2.087, 1.476], [6.262, 6.262, 1.476], [6.262, 2.087, 1.476], [2.087, 0.0, 2.952], [2.087, 4.174, 2.952], [6.262, 0.0, 2.952], [6.262, 4.174, 2.952], [4.174, 4.174, 4.428], [4.174, 8.349, 4.428], [0.0, 4.174, 4.428], [0.0, 0.0, 4.428], [4.201, 6.266, 5.896], [4.184, 2.086, 5.881], [-0.008, 6.264, 5.899], [-0.047, 2.09, 5.941], [6.199, 2.043, 7.483], [6.293, 6.248, 7.423], [2.095, 2.132, 7.352], [2.078, 6.331, 7.339], [2.215, 4.214, 8.863], [5.917, 4.178, 8.933], [6.281, 8.294, 8.972], [2.392, 0.085, 8.881], [8.266, 4.134, 9.99], [0.278, 8.239, 10.269], [3.978, 6.247, 10.32], [4.008, 1.668, 10.92], [2.234, 3.669, 11.313], [5.988, 3.916, 11.428], [6.071, 8.272, 11.431], [8.165, 2.049, 11.823], [8.105, 6.165, 11.879], [2.017, 5.918, 12.519], [5.851, 6.102, 12.638], [1.936, 1.786, 12.733], [6.036, 1.951, 12.801], [3.952, 8.15, 14.117], [3.996, 4.035, 14.13], [8.12, 8.196, 14.268], [8.191, 4.021, 14.297], [1.895, 6.122, 14.866], [6.063, 6.093, 14.96], [1.926, 1.938, 15.021], [6.031, 1.926, 15.069], [8.173, 6.106, 16.711], [1.902, 4.063, 16.712], [8.154, 1.927, 16.736], [1.884, 8.149, 16.711], [3.953, 6.101, 16.692], [6.064, 4.039, 16.752], [3.969, 1.927, 16.771], [6.057, 8.159, 16.74], [8.155, 4.014, 18.803], [1.884, 6.102, 18.859], [8.149, 8.192, 18.798], [1.885, 1.925, 18.822], [3.974, 4.024, 18.795], [6.067, 6.1, 18.833], [3.974, 8.178, 18.793], [6.065, 1.926, 18.861], [8.149, 6.103, 20.946], [1.891, 4.011, 20.946], [8.156, 1.928, 20.952], [1.89, 8.194, 20.94], [3.983, 6.103, 20.948], [6.066, 4.022, 20.952], [3.975, 1.928, 20.95], [6.066, 8.182, 20.947], [8.159, 4.022, 22.989], [1.893, 6.103, 23.082], [8.16, 8.186, 22.986], [1.892, 1.929, 23.083], [3.976, 4.021, 22.988], [6.068, 6.106, 23.084], [3.974, 8.187, 22.985], [6.068, 1.928, 23.094]]}}], "notes_on_the_results": {"notes": ["in cell 1 the two interfaces together are rich in the semiconductor's anions, as the search could choose among a face's endings and add atoms; a real contact with fewer to draw on could have another barrier", "in its cell the two crystals have mixed, so the interface isn't abrupt: the barrier there is that of the mixed layer found, and not of the contact's own crystal and face, and the interface energy includes the heat of that reaction, as far as this thin cell and short search let it go", "the search could add or remove atoms at the chemical potentials given, as if from a reservoir, and the interface energy includes what that gained; had the two crystals been their only source, with pure elements left over, the same cells would give 0.18 J/m², or less if those elements reacted in turn"]}, "run_times": ["structure search with the learned potential PET-MAD, 3 runs (129 to 161 atoms): 451 to 694 s each on 16 vCPUs (AMD EPYC, Intel Xeon).", "r²SCAN relaxation in our DFT code (129 atoms): 202 s on 16 vCPUs (Intel Xeon).", "r²SCAN single point in our DFT code (129 atoms): 2,157 s on 16 vCPUs (Intel Xeon)."]}